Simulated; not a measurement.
{"material": "amorphous SiO₂/largely crystalline HfO₂ with an oxide layer of 75% B and 25% Li", "family": "dipole layers between amorphous silica and largely crystalline hafnia", "design": {"dopant": "Li", "codopant": "B", "share": 75}, "added_cations_1e14_per_cm2": {"B": 5.44, "Li": 1.81}, "method": "Learned potentials made this structure. NEP89 quenched the two films, and PET-MAD relaxed them, and then, with every mass set to 25 u, melted the middle of the stack at 5000 K, held it at 3200 K for 4.5 ps, cooled it to 1400 K in 9 ps and then to 100 K, and relaxed it. r²SCAN at 500 eV (PAW, Γ point, dipole correction) then relaxed it for up to 12 steps, towards 0.12 eV/Å. Atoms tagged 0 stayed where the potentials put them, and those tagged 2 moved as one body. The undoped stacks' and crystalline oxides' values were calculated beforehand in the DFT code, with the same PAW files. A threshold shift is the vacuum step of a blank, which is the same stack with a layer of HfO₂, less this stack's.", "check_against_measurements": "This method missed its check: for six elements, differences between mean shifts were 0.32 V off, where 0.25 was allowed and predicting no change gives 0.44. That supports a large change's direction, and not its size. The other quantities are unchecked. No measured shift was compared for B. No measured shift was compared for Li.", "limits": "There is no silicon channel, gate metal or fixed charge, and the layer was put at the interface by hand. The potentials have no explicit long-range electrostatics. PET-MAD's energies favour large dipoles more than r²SCAN's do, so it probably exaggerates differences between layers. The slab's free faces can set its gap. The melt's height is fixed by an assumed volume for each oxide, which the added thickness mostly repeats.", "note": "This is one small glass. Its step scatters from glass to glass by 0.6 to 1.2 V, depending on the layer, so only the mean of many is a prediction. A state's shares are as the DFT code divides it among the atoms, and another division would give other shares.", "zero_of_the_shifts": "The blank only adds HfO₂ to HfO₂, which should shift nothing, yet its vacuum step lies 0.26 ± 0.05 V from that of the stack with no layer, for an unknown cause. So the zero of these shifts is unsure by about that much, and those from the blank were mostly more negative than the measured ones.", "threshold_shift_of_all_cells_V": {"mean": -0.619, "standard_error": 0.096, "cells": 128, "mean_from_the_stack_with_no_layer": -0.355}, "r2SCAN": {"vacuum_step_hafnia_less_silica_eV": -1.194, "slab_gap_eV": 4.09, "highest_filled_state_shares": {"O": 0.95, "Si": 0.0, "Hf": 0.04, "Li": 0.0, "B": 0.0}, "lowest_empty_state_shares": {"O": 0.41, "Si": 0.0, "Hf": 0.59, "Li": 0.0, "B": 0.0}, "threshold_shift_V": -0.451, "largest_force_left_eV_per_angstrom": 0.096, "dopants": {"B": {"effective_coordination_number": 2.97, "oxygen_bond_angstrom": 1.367, "share_of_its_oxygens_on_Si": 0.25, "share_of_its_oxygens_on_Hf": 0.69}, "Li": {"effective_coordination_number": 3.55, "oxygen_bond_angstrom": 2.041, "share_of_its_oxygens_on_Si": 0.14, "share_of_its_oxygens_on_Hf": 0.86}}, "Si_O_Si_bridges": 45, "oxygens_on_one_Si": 6, "O_O_bonds": 0}, "structure_from_the_learned_potentials": {"cell_angstrom": [10.5, 10.5, 28.0], "elements": "O O O O O O Si Si Si O O O Si O Si Si Si Si O O O O O Si O O O Si O O Si O O O Si O O O Si O O Si O O O O O Si Si O Si O O O O O Si O O Si O Si O Si Si Si O O Si O O O O Hf Hf O Hf Hf O O Hf O O O Hf O O O O O O O Hf O Hf O O O O O Hf Hf O O O Hf Hf Hf O Hf O Hf O O O Hf O Hf O O O O O Hf O O O O O Hf O O Hf O Hf O O O Hf O O Hf Hf O O O Li O O B B O O Li O O B O O B B B", "tags": "110011000000110100011000011101011011011011000001000010111000010101010111122221121222212121222121212221222112111121121212212111122212111111112212111111111111111111", "positions_angstrom": [[9.722, 2.155, 13.249], [3.725, 5.164, 10.431], [2.245, 6.961, 5.812], [9.739, 0.756, 5.025], [1.189, 1.253, 11.032], [7.548, 10.152, 9.665], [4.377, 3.445, 6.593], [8.325, 4.834, 6.373], [2.793, 5.748, 6.74], [3.972, 4.904, 5.961], [1.731, 2.239, 8.663], [9.006, 8.667, 5.353], [5.34, 10.256, 12.026], [4.41, 9.0, 12.457], [6.05, 4.673, 8.601], [8.089, 10.488, 11.182], [5.438, 9.182, 6.429], [8.047, 7.608, 6.15], [8.058, 1.578, 6.796], [3.431, 2.673, 10.622], [3.482, 7.667, 10.461], [2.16, 9.079, 7.562], [0.265, 2.458, 6.602], [9.608, 6.411, 8.384], [4.755, 3.789, 8.153], [6.083, 3.901, 10.093], [0.283, 5.785, 12.211], [0.688, 10.209, 11.077], [3.973, 8.956, 5.754], [8.999, 3.957, 11.464], [6.451, 1.424, 6.674], [7.958, 1.577, 11.415], [4.894, 3.841, 12.411], [10.213, 9.863, 7.232], [10.244, 4.848, 11.0], [0.97, 3.882, 10.552], [1.187, 9.284, 5.155], [5.628, 6.215, 9.061], [5.881, 3.922, 13.672], [9.506, 5.06, 7.486], [9.638, 5.892, 9.903], [4.569, 3.836, 10.841], [5.422, 9.258, 8.072], [1.712, 4.614, 7.212], [3.032, 2.526, 6.479], [6.487, 8.022, 6.023], [5.645, 2.652, 5.961], [4.049, 6.452, 9.51], [9.346, 2.083, 5.936], [3.34, 6.514, 8.052], [2.411, 8.58, 6.026], [6.914, 4.845, 7.22], [6.95, 9.764, 12.16], [8.411, 7.38, 7.759], [0.626, 9.584, 9.615], [2.681, 7.203, 13.104], [1.85, 2.529, 10.252], [0.404, 7.352, 8.156], [8.251, 6.157, 5.436], [1.647, 2.975, 7.234], [6.047, 0.08, 5.87], [3.061, 8.269, 11.933], [5.942, 1.275, 8.206], [8.493, 2.749, 12.398], [10.173, 9.781, 5.611], [6.011, 10.405, 9.096], [8.738, 3.546, 5.452], [5.109, 0.046, 10.434], [0.667, 8.96, 8.176], [7.324, 3.281, 13.348], [1.773, 9.289, 11.875], [4.978, 0.971, 12.985], [5.925, 4.229, 19.049], [2.042, 4.443, 21.443], [9.04, 4.437, 21.449], [0.291, 0.302, 21.151], [0.296, 7.026, 22.544], [7.368, 8.755, 18.849], [5.442, 9.433, 19.417], [7.294, 5.552, 21.164], [9.6, 3.771, 17.188], [7.294, 0.303, 21.158], [5.545, 5.883, 22.975], [0.275, 3.023, 20.96], [3.792, 1.774, 22.544], [6.093, 7.135, 18.604], [2.041, 0.634, 22.961], [0.757, 4.633, 17.739], [5.539, 3.071, 22.928], [9.434, 1.994, 18.392], [2.051, 8.326, 22.907], [3.81, 8.276, 20.955], [0.287, 1.775, 22.543], [6.041, 5.492, 14.045], [3.801, 7.028, 22.543], [0.6, 6.924, 14.264], [9.046, 8.324, 22.921], [1.003, 1.353, 14.488], [2.047, 5.887, 22.967], [2.034, 3.073, 22.91], [5.546, 9.688, 21.439], [0.156, 8.026, 18.794], [9.042, 0.628, 22.969], [3.795, 0.303, 21.149], [5.551, 8.325, 22.919], [7.43, 2.549, 18.962], [4.74, 1.08, 14.996], [5.545, 4.438, 21.452], [1.994, 7.107, 18.671], [4.172, 0.579, 18.549], [2.46, 1.567, 18.964], [2.254, 5.707, 17.058], [5.537, 0.628, 22.966], [8.704, 4.393, 19.234], [3.981, 5.747, 18.047], [7.29, 1.774, 22.551], [5.888, 1.398, 19.109], [9.042, 9.688, 21.442], [7.384, 9.593, 17.11], [9.049, 5.881, 22.973], [3.8, 3.024, 20.962], [1.487, 9.608, 19.25], [3.798, 5.55, 21.159], [0.68, 0.864, 18.684], [9.228, 9.648, 19.318], [6.289, 10.425, 15.211], [3.157, 4.147, 16.267], [9.033, 3.072, 22.926], [7.288, 3.021, 20.966], [2.044, 9.692, 21.435], [0.032, 8.082, 16.823], [0.292, 5.549, 21.158], [4.093, 7.688, 18.856], [8.691, 7.166, 18.75], [7.385, 5.591, 18.174], [2.906, 0.241, 15.282], [7.418, 3.436, 17.189], [3.747, 9.221, 17.662], [9.132, 7.414, 15.512], [4.55, 1.773, 16.969], [0.29, 8.274, 20.958], [7.298, 7.028, 22.55], [4.904, 3.895, 17.068], [7.3, 8.273, 20.96], [8.828, 5.642, 16.579], [1.054, 0.551, 16.756], [7.422, 8.329, 13.529], [7.056, 7.236, 15.272], [10.037, 2.953, 15.469], [2.01, 7.076, 14.289], [10.252, 6.538, 13.198], [8.416, 9.292, 15.016], [9.615, 10.046, 11.563], [2.347, 9.031, 16.429], [2.543, 7.089, 15.523], [5.283, 3.094, 14.945], [6.387, 6.074, 15.24], [8.996, 6.915, 13.463], [6.053, 5.449, 16.417], [7.376, 9.789, 15.762], [10.394, 2.162, 14.442], [1.651, 0.76, 15.537]]}, "structure_after_r2SCAN": {"cell_angstrom": [10.5, 10.5, 28.0], "elements": "O O O O O O Si Si Si O O O Si O Si Si Si Si O O O O O Si O O O Si O O Si O O O Si O O O Si O O Si O O O O O Si Si O Si O O O O O Si O O Si O Si O Si Si Si O O Si O O O O Hf Hf O Hf Hf O O Hf O O O Hf O O O O O O O Hf O Hf O O O O O Hf Hf O O O Hf Hf Hf O Hf O Hf O O O Hf O Hf O O O O O Hf O O O O O Hf O O Hf O Hf O O O Hf O O Hf Hf O O O Li O O B B O O Li O O B O O B B B", "tags": "110011000000110100011000011101011011011011000001000010111000010101010111122221121222212121222121212221222112111121121212212111122212111111112212111111111111111111", "positions_angstrom": [[9.795, 2.112, 13.181], [3.761, 5.195, 10.428], [2.245, 6.961, 5.812], [9.739, 0.756, 5.025], [1.224, 1.26, 11.019], [7.58, 10.14, 9.621], [4.377, 3.445, 6.593], [8.325, 4.834, 6.373], [2.793, 5.748, 6.74], [3.972, 4.904, 5.961], [1.731, 2.239, 8.663], [9.006, 8.667, 5.353], [5.412, 10.292, 12.01], [4.455, 9.061, 12.449], [6.05, 4.673, 8.601], [8.139, 10.486, 11.134], [5.438, 9.182, 6.429], [8.047, 7.608, 6.15], [8.058, 1.578, 6.796], [3.46, 2.697, 10.632], [3.565, 7.721, 10.415], [2.16, 9.079, 7.562], [0.265, 2.458, 6.602], [9.608, 6.411, 8.384], [4.755, 3.789, 8.153], [6.1, 3.911, 10.084], [0.406, 5.771, 12.16], [0.727, 10.218, 11.067], [3.973, 8.956, 5.754], [9.079, 3.954, 11.426], [6.451, 1.424, 6.674], [8.028, 1.581, 11.334], [4.944, 3.9, 12.412], [10.213, 9.863, 7.232], [10.31, 4.854, 10.967], [1.025, 3.897, 10.504], [1.187, 9.284, 5.155], [5.65, 6.222, 9.033], [6.003, 3.976, 13.615], [9.506, 5.06, 7.486], [9.663, 5.902, 9.9], [4.594, 3.862, 10.849], [5.422, 9.258, 8.072], [1.712, 4.614, 7.212], [3.032, 2.526, 6.479], [6.487, 8.022, 6.023], [5.645, 2.652, 5.961], [4.082, 6.474, 9.493], [9.346, 2.083, 5.936], [3.34, 6.514, 8.052], [2.411, 8.58, 6.026], [6.914, 4.845, 7.22], [7.009, 9.773, 12.119], [8.411, 7.38, 7.759], [0.644, 9.596, 9.605], [2.776, 7.196, 12.999], [1.886, 2.534, 10.244], [0.404, 7.352, 8.156], [8.251, 6.157, 5.436], [1.647, 2.975, 7.234], [6.047, 0.08, 5.87], [3.136, 8.313, 11.882], [5.942, 1.275, 8.206], [8.578, 2.729, 12.335], [10.173, 9.781, 5.611], [6.035, 10.402, 9.083], [8.738, 3.546, 5.452], [5.148, 0.06, 10.421], [0.667, 8.96, 8.176], [7.406, 3.275, 13.266], [1.825, 9.299, 11.842], [5.115, 1.043, 12.941], [6.179, 4.277, 18.954], [2.31, 4.485, 21.318], [9.307, 4.479, 21.324], [0.558, 0.344, 21.026], [0.564, 7.069, 22.419], [7.624, 8.813, 18.729], [5.701, 9.485, 19.293], [7.562, 5.594, 21.039], [9.82, 3.813, 17.041], [7.562, 0.345, 21.033], [5.813, 5.925, 22.85], [0.543, 3.066, 20.835], [4.06, 1.816, 22.419], [6.347, 7.192, 18.496], [2.308, 0.676, 22.836], [0.942, 4.732, 17.606], [5.807, 3.113, 22.803], [9.675, 2.056, 18.261], [2.319, 8.369, 22.782], [4.077, 8.318, 20.83], [0.555, 1.817, 22.418], [6.219, 5.543, 13.966], [4.068, 7.071, 22.418], [0.759, 6.865, 14.23], [9.314, 8.366, 22.796], [1.145, 1.333, 14.355], [2.314, 5.929, 22.842], [2.302, 3.116, 22.785], [5.814, 9.731, 21.314], [0.423, 8.064, 18.679], [9.31, 0.671, 22.844], [4.063, 0.345, 21.024], [5.818, 8.367, 22.794], [7.677, 2.59, 18.845], [4.949, 1.144, 14.962], [5.813, 4.48, 21.326], [2.253, 7.149, 18.574], [4.398, 0.623, 18.495], [2.666, 1.616, 18.874], [2.477, 5.76, 16.96], [5.805, 0.67, 22.841], [8.948, 4.442, 19.113], [4.216, 5.787, 17.939], [7.558, 1.817, 22.426], [6.125, 1.448, 19.021], [9.309, 9.73, 21.316], [7.666, 9.642, 16.991], [9.317, 5.923, 22.848], [4.068, 3.066, 20.837], [1.742, 9.648, 19.122], [4.066, 5.593, 21.034], [0.901, 0.903, 18.576], [9.494, 9.709, 19.196], [6.507, 10.495, 15.139], [3.344, 4.173, 16.21], [9.301, 3.114, 22.801], [7.556, 3.064, 20.84], [2.312, 9.735, 21.31], [0.289, 8.138, 16.708], [0.56, 5.592, 21.033], [4.353, 7.735, 18.736], [8.943, 7.23, 18.613], [7.632, 5.644, 18.076], [3.107, 0.319, 15.167], [7.66, 3.48, 17.078], [3.988, 9.275, 17.558], [9.35, 7.475, 15.436], [4.744, 1.818, 16.914], [0.558, 8.316, 20.833], [7.566, 7.071, 22.425], [5.103, 3.955, 17.001], [7.568, 8.315, 20.835], [9.045, 5.692, 16.457], [1.257, 0.601, 16.64], [7.61, 8.326, 13.455], [7.269, 7.28, 15.193], [10.299, 3.048, 15.309], [2.162, 7.064, 14.21], [10.402, 6.545, 13.139], [8.63, 9.343, 14.877], [9.654, 10.039, 11.538], [2.62, 9.095, 16.271], [2.757, 7.122, 15.413], [5.45, 3.156, 14.909], [6.595, 6.119, 15.162], [9.171, 7.004, 13.366], [6.276, 5.481, 16.332], [7.611, 9.847, 15.642], [10.56, 2.172, 14.319], [1.834, 0.799, 15.416]]}, "run_times": ["melt and quench of 2 cells with the learned potential PET-MAD, 64 runs (162 atoms): 2,270 to 5,914 s each on 4 vCPUs (AMD EPYC, Intel Xeon).", "r²SCAN relaxation, 128 runs (162 atoms): 100 to 643 s each on 16 vCPUs (AMD EPYC, Intel Xeon).", "HSE06 single point, 4 runs (162 atoms): 391 to 588 s each on 16 vCPUs (AMD EPYC)."]}